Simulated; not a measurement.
{"formula": "Zn3AsBr3", "space_group": "Pm", "property": "effective masses", "method": {"name": "r²SCAN+rVV10 without spin–orbit coupling or phonons, as the bare bands' conductivity masses, averaged over each edge's carriers at 300 K", "program": "The DFT code and BoltzTraP2 26.3.1", "known_error": "In our tests against HSE06 with spin–orbit coupling, r²SCAN's mean masses were 8% off for the electrons of 12 semiconductors and 13% off for the holes of nine, which were mostly too light."}, "notes": ["A carrier's mass is the harmonic mean over directions.", "The distance to the next band is the least at one k-point, among the states within 0.1 eV of the edge.", "The remaining notes are on the crystal's structure and ground state.", "The gap in r²SCAN+rVV10 is typically 20 to 30% too narrow, by our tests."], "structure": {"cell": {"a": 6.62, "b": 4.078, "c": 6.912, "beta": 89.69}, "sites": [["Zn", "1a", 0, 0, 0], ["Zn", "1a", 0.495, 0, 0.7299], ["Zn", "1b", 0.0364, 0.5, 0.5564], ["As", "1a", 0.1425, 0, 0.6887], ["Br", "1a", 0.637, 0, 0.0534], ["Br", "1b", 0.1207, 0.5, 0.1933], ["Br", "1b", 0.6453, 0.5, 0.5515]], "relaxed_in": "r²SCAN+rVV10", "starting_structure": "a calculated one, made by putting other elements into a structure from the Materials Project or the Crystallography Open Database and relaxing it with the learned potential PET-OMat"}, "values": {"electron_mass_mₑ": 0.23, "electron_masses_by_direction_mₑ": {"along b": 0.21, "at 16° from [101]": 0.23, "at 18° from [10−1]": 0.24}, "electron_density_of_states_mass_mₑ": 0.22, "effective_density_of_conduction_states_at_300_K_per_cm3": 2.6e+18, "conduction_bottom_at": "Γ", "distance_to_the_next_conduction_band_eV": 0.73, "hole_mass_mₑ": 0.39, "hole_masses_by_direction_mₑ": {"along b": 0.15, "at 4° from the normal to the ab plane": 2.5, "at 4° from a": 2.6}, "hole_density_of_states_mass_mₑ": 0.89, "effective_density_of_valence_states_at_300_K_per_cm3": 2.1e+19, "valence_top_at": "Γ", "distance_to_the_next_valence_band_eV": 0.58}, "ground_state": {"method": "r²SCAN+rVV10", "program": "dft", "energy_above_hull_meV_per_atom": 0, "magnetic_order": "none"}, "run_times": {"this_property": ["r²SCAN+rVV10 single point with band energies (7 atoms, 48 k-points, bands at 88 k-points): 18 s on 4 vCPUs (Intel Xeon).", "r²SCAN+rVV10 single point with band energies, 4 runs (7 atoms, 48 k-points): from 11 s (bands at 194 k-points) to 13 s (bands at 320 k-points) on 16 vCPUs (Intel Xeon), summing to 46 s.", "BoltzTraP2, band interpolation and Boltzmann transport (7 atoms, 2 bands, 508 irreducible k-points): 5 s on 4 vCPUs (AMD EPYC).", "Together these used 14 vCPU-minutes."]}}